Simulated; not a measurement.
{"formula": "Co3Sn2S2", "space_group": "R-3m", "property": "relaxed structure and ground state", "method": {"name": "vdW-DF2", "program": "VASP 6.6.1", "in_general": "The crystal is relaxed with density functional theory in VASP, a plane-wave PAW code, using vdW-DF2, a nonlocal van der Waals functional, with spin. DFT starts from a learned potential's guess (PET-MAD or PET-OMat) where that lies near the starting structure, and from the starting structure too where the guess goes far. A few collinear magnetic orders are tried wherever a moment survives, and the relaxation keeps the starting symmetry unless such an order lowers it. All this is at 0 K, for perfectly ordered crystals, without zero-point energy, spin–orbit coupling or a Hubbard U. VASP gives the energies, forces and stresses, and our own optimiser moves the atoms and the cell, with the stress corrected for the finite cutoff.", "caveats": ["This functional's exchange is a GGA's, which makes a magnetic insulator's gap far too narrow, or closes it. In our test rev-vdW-DF2 gave NiCl₂ 1.0 eV, where HSE06 gave 4.2.", "The ground state's runs didn't search the filling of the open d or f shell, so a state of lower energy, perhaps with a gap, may have been missed."]}, "notes": ["This functional's exchange is a GGA's, which makes a magnetic insulator's gap far too narrow, or closes it. In our test rev-vdW-DF2 gave NiCl₂ 1.0 eV, where HSE06 gave 4.2."], "structure": {"cell": {"a": 5.634, "c": 13.575}, "sites": [["Co", "9d", 0.5, 0, 0.5], ["Sn", "3a", 0, 0, 0], ["Sn", "3b", 0, 0, 0.5], ["S", "6c", 0, 0, 0.2776]], "relaxed_in": "vdW-DF2", "starting_structure": "a measured one from the Crystallography Open Database", "before_relaxation": {"space_group": "R-3m", "cell": {"a": 5.357, "c": 13.127}, "sites": [["Co", "9d", 0.5, 0, 0.5], ["Sn", "3a", 0, 0, 0], ["Sn", "3b", 0, 0, 0.5], ["S", "6c", 0, 0, 0.283]]}}, "values": {"volume_Å3_per_atom": 17.77, "density_g_per_cm3": 6.38, "formation_energy_eV_per_atom": -0.23, "band_gap_eV": 0.0, "magnetic_order": "ferromagnetic", "net_spin_moment_μB_per_formula_unit": 1.0, "largest_atomic_spin_moment_μB": 0.38}, "measured": ["Measured at an unlisted temperature: a = 5.357 Å and c = 13.127 Å (Solid State Sciences 11, 513, 2009; COD 1528948). The relaxed volume is 14.4% larger. In the measured cell, the relaxed fractional coordinates put every atom within 0.08 Å of its measured place."], "notes_on_the_results": {"notes": ["Relaxed Co₃Sn₂S₂: space group R-3m, 7 atoms in the primitive cell, 17.77 Å³ per atom, 6.38 g/cm³", "Neighbours: Co has 2 S at 2.22 Å (180° apart), 4 Sn (2 at 2.79 and 2 at 2.82 Å) and 4 Co at 2.82 Å. Sn1 has 6 Co at 2.79 Å and 6 S at 3.34 Å [2 more S at 3.77 Å]. Sn2 has 6 Co at 2.82 Å and 2 S at 3.02 Å [6 more S at 3.58 Å]. S has 3 Co at 2.22 Å and 4 Sn (1 at 3.02 and 3 at 3.34 Å). The shortest Sn–Sn distance is 3.96 Å.", "Formation energy: −0.230 eV per atom, from ferromagnetic hcp Co (space group P6_3/mmc), grey Sn (space group Fd-3m) and orthorhombic S₈ (space group Fddd).", "Magnetism: ferromagnetic, with a net moment of 1.00 μB per formula unit (μ₀M = 0.094 T). The moments within atomic spheres, whose radii are about 0.4 of each atom's shortest bond and so grow with it, are Co 0.38 μB.", "This is the lowest state found from eight collinear starts. On the structure relaxed from parallel spins, rougher runs with fewer k-points give the states these energies in meV per Co, by the share of Co–Co pairs that are opposed: parallel, 0; all at 4.81 Å, none at 4.88 Å and all at 5.57 Å, +10.7; none at 4.81 Å, all at 4.88 Å and 1/3 at 5.57 Å (0.5 μB on only 2/3 of the Co), +17.6; half at 4.81 Å, all at 4.88 Å and half at 5.57 Å (0.4 μB on only 2/3 of the Co), +18.8. With each relaxed and with the full k-points, the best other state lies 9.0 meV per Co higher. The list leaves out further states, from +26 up.", "Band gap (vdW-DF2): none, so it is a metal. The density of states at the Fermi level, averaged over about 0.1 eV, is 0.44 per eV per atom. Its spin polarisation is 97%, in favour of the majority spin. It is a half-metal: the minority spin has a gap of 0.28 eV, with the Fermi level 0.10 eV above the gap's lower edge."]}, "run_times": {"this_calculation": ["VASP, vdW-DF2 single point, 12 runs: from 38 s (7 atoms, 6×6×6 k-mesh, light settings) to 19 min (14 atoms, 108 k-points, spin-polarised, light settings) on 16 vCPUs, summing to 59 min.", "VASP, vdW-DF2 single point (28 atoms, 64 k-points, spin-polarised, light settings): 15 min on 32 vCPUs (AMD EPYC).", "The learned potential PET-OMat, finite-difference Hessian to precondition DFT's relaxation, 2 runs: 11 s (7 atoms) and 13 s (14 atoms) on 4 vCPUs (AMD EPYC).", "VASP, vdW-DF2 relaxation, 2 runs (spin-polarised, 4 steps): 6.5 min (7 atoms, 6×6×6 k-mesh) and 13 min (14 atoms, 108 k-points) on 16 vCPUs.", "VASP, vdW-DF2 single point with band energies (7 atoms, 484 k-points, bands at 220 k-points, spin-polarised): 5.7 min on 16 vCPUs (AMD EPYC).", "Together these used 30 vCPU-hours."]}}